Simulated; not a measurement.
{"formula": "Al0.5Ir0.5F3", "space_group": "R-3c", "property": "random alloy", "of": {"alloy": "Al1-xIrxF3", "x": 0.5}, "method": {"name": "r²SCAN on a special quasirandom cell of 128 atoms, at 0 K and without the entropy of mixing; the gap is HSE06's without spin–orbit coupling, self-consistent on one k-point, plus what a dense mesh adds in the end members, and with degenerate band edges averaged", "program": "The DFT code, and icet 4.0 for the arrangement", "known_error": "In our tests on nine compounds of Pd, Pt or Ir without moments, none an oxide, fluoride or chloride, HSE06 missed the measured gap by 0.3 eV on average, either way."}, "notes": ["The distances are means over each shared site's 6 nearest atoms.", "The formation energy is relative to fcc Ir, fcc Al and F₂ molecules.", "Coordinates of k are in the reciprocal axes of the conventional cell."], "values": {"band_gap_eV": 3.8, "band_gap_with_spin_orbit_eV": null, "gap_type": null, "bowing_at_this_x_eV": null, "end_members_gaps_in_this_structure_eV": {"AlF3": 10.52}, "mixing_energy_meV_per_atom": 31.0, "interaction_parameter_eV_per_shared_site": 0.495, "formation_energy_eV_per_atom": -2.671, "density_g_per_cm3": 6.11, "volume_Å3_per_atom": 11.31, "volume_above_vegards_law_percent": -0.9, "mean_nearest_neighbour_distances_Å": {"Al–F": 1.82, "Ir–F": 2.0}}, "structure": {"cell": {"a": 4.871, "c": 13.211}, "sites": [[{"Al": 0.5, "Ir": 0.5}, "6b", 0, 0, 0], ["F", "18e", 0.3636, 0, 0.25]], "relaxed_in": "r²SCAN", "starting_structure": "one between the relaxed AlF3 and IrF3, both begun in the structure of AlF3, which is a measured one from the Crystallography Open Database"}, "ground_state": {"method": "r²SCAN", "program": "dft", "energy_above_hull_meV_per_atom": 31}, "notes_on_the_results": {"notes": ["The valence top has only 30% of its weight at zone-boundary point k = (0, 0.5, 1) and the conduction bottom has only 32% of its weight at zone-boundary point k = (0, 0.5, 1), unlike an end member's, so the gap counts as neither direct nor indirect. It may be narrower in a larger cell.", "The gap with spin–orbit coupling has no value, since the valence top's levels lie 0.12 eV apart in this cell, and the coupling moves them differently. Taken as it stands, the coupling's change of −0.17 eV would give 3.63 eV.", "The bowing has no value, since the end members' structures differ too much. Taken as they stand, the gaps would give 19.82 eV.", "That figure is of the gap at zone-boundary point k = (0, 0.5, 1), which is 14.09 eV in AlF3 and 3.42 in IrF3.", "In the form that it relaxes to, IrF3 has a gap of 3.23 eV.", "IrF3 keeps this space group, but differs much from AlF3 in its atoms' places or its cell's shape, and the mixing energy and Vegard's law are taken from that form.", "The structure is the supercell's average, in AlF3's symmetry, and the atoms lie up to 0.29 Å from its sites. A learned potential took the relaxation's first steps, and DFT finished it."]}, "run_times": {"this_property": ["r²SCAN single point, 7 runs (8 atoms): from 5 s (5×5×5 k-mesh, spin-polarised) to 8 s (128 k-points) on 4 vCPUs (AMD EPYC), summing to 47 s.", "r²SCAN relaxation, 3 runs (8 atoms): from 5 s (5×5×5 k-mesh, 6 steps) to 8 s (100 k-points, 6 steps) on 4 vCPUs (AMD EPYC), summing to 20 s.", "r²SCAN relaxation (128 atoms, 2×2×2 k-mesh, 4 steps): 77 s on 16 vCPUs (AMD EPYC).", "r²SCAN single point with band energies, 6 runs (8 atoms): from 4 s (5×5×5 k-mesh, bands at 3 k-points) to 10 s (100 k-points, bands at 90 k-points) on 4 vCPUs (AMD EPYC), summing to 36 s.", "r²SCAN single point with band energies (128 atoms, 1 k-point, bands at 5 k-points): 27 s on 16 vCPUs (AMD EPYC).", "The learned potential PET-MAD, first guess at the structure, which DFT may not use (8 atoms): 9 s on 4 vCPUs (Intel Xeon).", "The learned potential PET-MAD, relaxations of the shaken end members, with the choice of their supercell (128 atoms): 80 s on 4 vCPUs (AMD EPYC).", "HSE06 single point with band energies, 4 runs (8 atoms, bands at 3 k-points): from 9 s (4×4×4 k-mesh) to 14 s (16 k-points) on 16 vCPUs (AMD EPYC), summing to 45 s.", "icet and the learned potential PET-MAD, search for a special quasirandom structure, and its relaxation to start DFT from (128 atoms): 2.1 min on 4 vCPUs (AMD EPYC).", "r²SCAN+SOC single point with band energies, 2 runs (8 atoms, 16 k-points, bands at 3 k-points): 7 to 8 s each on 4 vCPUs (AMD EPYC).", "r²SCAN+SOC single point with band energies (128 atoms, 1 k-point, bands at 1 k-point): 74 s on 16 vCPUs (AMD EPYC).", "HSE06 single point with unfolded bands (128 atoms, 1 k-point, bands at 3 k-points): 42 min on 16 vCPUs (AMD EPYC).", "Together these used 13 vCPU-hours.", "Its runs, timed or not, include those on its pure end members."]}}